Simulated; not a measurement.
{"material": "amorphous SiO₂/largely crystalline HfO₂ with an oxide layer of 50% La and 50% Zr, at 3.6×10¹⁴ cations/cm²", "family": "thinner and thicker dipole layers between amorphous silica and largely crystalline hafnia", "design": {"dopant": "La", "codopant": "Zr", "share": 50, "cations": 4}, "added_cations_1e14_per_cm2": {"La": 1.81, "Zr": 1.81}, "method": "Learned potentials made this structure. NEP89 quenched the two films, and PET-MAD relaxed them, and then, with every mass set to 25 u, melted the middle of the stack at 5000 K, held it at 3200 K for 4.5 ps, cooled it to 1400 K in 9 ps and then to 100 K, and relaxed it. r²SCAN at 500 eV (PAW, Γ point, dipole correction) then relaxed it for up to 12 steps, towards 0.12 eV/Å. Atoms tagged 0 stayed where the potentials put them, and those tagged 2 moved as one body. The undoped stacks' and crystalline oxides' values were calculated beforehand in the DFT code, with the same PAW files. A threshold shift is the vacuum step of a blank, which is the same stack with a layer of HfO₂, less this stack's. The blank's layer has as many cations as this one. What HSE06 adds to the blank is taken from a blank with eight. No cell was tested for whether bonds still join the silica to the hafnia.", "check_against_measurements": "At this dose the method failed its check. With La, Al and Y, mean shifts from the blank were 0.165 V off, where predicting no shift gives 0.166, though the three came out in the measured order. From the stack with no layer, which wasn't the check's zero, they were 0.05 V off. The measured values were interpolated or scaled from other doses, and the other elements and quantities are unchecked at this one. Measured with La alone, in other stacks: −55 mV for each 10¹⁴/cm² (Suarez-Segovia et al., IEEE Electron Device Letters), and −0.35 V from a cap of unknown dose (Sato et al., VLSI Symposium 2008). No measured shift was compared for Zr.", "limits": "There is no silicon channel, gate metal or fixed charge, and the layer was put at the interface by hand. The potentials have no explicit long-range electrostatics. PET-MAD's energies favour large dipoles more than r²SCAN's do, so it probably exaggerates differences between layers. The slab's free faces can set its gap. The melt's height is fixed by an assumed volume for each oxide, which the added thickness mostly repeats.", "note": "This is one small glass. Its step scatters from glass to glass by 0.6 to 1.2 V, depending on the layer, so only the mean of many is a prediction. A state's shares are as the DFT code divides it among the atoms, and another division would give other shares.", "zero_of_the_shifts": "The blank only adds HfO₂ to HfO₂, which should shift nothing, yet its vacuum step lies 0.21 ± 0.05 V from that of the stack with no layer, for an unknown cause. So the zero of these shifts is unsure by about that much, and those from the blank were mostly more negative than the measured ones.", "threshold_shift_of_all_cells_V": {"mean": -0.257, "standard_error": 0.071, "cells": 127, "mean_from_the_stack_with_no_layer": -0.046}, "r2SCAN": {"vacuum_step_hafnia_less_silica_eV": -0.05, "slab_gap_eV": 3.568, "highest_filled_state_shares": {"Si": 0.0, "O": 0.94, "Hf": 0.06, "Zr": 0.0, "La": 0.0}, "lowest_empty_state_shares": {"Si": 0.03, "O": 0.29, "Hf": 0.02, "Zr": 0.57, "La": 0.08}, "threshold_shift_V": -0.449, "largest_force_left_eV_per_angstrom": 0.109, "dopants": {"La": {"effective_coordination_number": 6.19, "oxygen_bond_angstrom": 2.466, "share_of_its_oxygens_on_Si": 0.57, "share_of_its_oxygens_on_Hf": 0.57}, "Zr": {"effective_coordination_number": 5.16, "oxygen_bond_angstrom": 2.07, "share_of_its_oxygens_on_Si": 0.8, "share_of_its_oxygens_on_Hf": 0.4}}, "Si_O_Si_bridges": 39, "oxygens_on_one_Si": 19, "O_O_bonds": 0}, "structure_from_the_learned_potentials": {"cell_angstrom": [10.5, 10.5, 29.0], "elements": "Si O O Si Si Si Si O O Si Si O Si O O O O O O Si O O Si O O O O Si O Si O Si O O O O O O Si O O O Si O Si O Si Si O Si O Si Si O O Si O O O O O O O Si O Si O O O O O O O O O O Hf O O O O O O Hf Hf O Hf Hf Hf Hf O Hf O O Hf Hf Hf O O O O O O Hf Hf O O O O O O O Hf O O Hf O O O O O Hf O Hf O O O O O O O Hf O Hf O Hf Hf O O O Hf O Hf Hf O O O O Zr La O O La O Zr", "tags": "11100111110010101000110110011010100010101011100001110010100110110111010111121121121111111211121121112122112111212211122121112212122112112111221111111111111", "positions_angstrom": [[2.165, 9.32, 16.077], [4.932, 5.051, 10.462], [6.31, 6.422, 12.283], [3.596, 3.694, 6.737], [5.059, 10.08, 8.557], [0.378, 10.276, 12.696], [10.437, 4.48, 13.124], [0.867, 6.686, 18.599], [10.005, 1.034, 12.254], [2.285, 6.172, 12.632], [6.963, 6.134, 8.324], [6.933, 4.547, 8.615], [8.94, 0.685, 11.06], [4.485, 0.013, 5.346], [7.454, 4.379, 10.976], [4.47, 0.942, 7.86], [1.441, 9.788, 11.594], [0.477, 1.61, 8.004], [4.698, 9.013, 7.409], [1.615, 8.083, 7.196], [7.769, 2.774, 13.907], [10.323, 5.826, 9.473], [4.222, 6.594, 6.69], [10.313, 3.136, 14.092], [7.922, 1.948, 10.981], [10.227, 4.294, 7.346], [6.672, 10.283, 8.723], [5.078, 7.07, 13.088], [1.384, 0.295, 13.861], [5.058, 1.201, 6.343], [9.266, 1.046, 15.376], [3.952, 9.093, 5.945], [9.822, 0.135, 9.808], [4.401, 7.62, 5.409], [2.312, 8.982, 5.986], [0.42, 6.954, 7.123], [0.057, 4.082, 11.565], [8.428, 6.353, 7.622], [4.488, 3.615, 9.844], [5.656, 6.439, 7.432], [1.808, 7.659, 13.058], [4.059, 3.789, 8.284], [3.834, 2.517, 12.577], [3.509, 2.913, 11.026], [7.305, 3.211, 9.745], [4.502, 2.638, 5.893], [7.608, 0.792, 7.824], [0.862, 3.185, 7.821], [8.03, 2.126, 8.696], [6.278, 3.355, 14.179], [4.009, 0.862, 12.844], [0.809, 4.856, 10.323], [9.959, 5.845, 7.862], [2.048, 3.235, 6.721], [8.167, 7.615, 14.74], [10.395, 0.1, 8.258], [6.845, 6.813, 9.798], [1.39, 3.783, 9.248], [3.802, 5.15, 6.088], [4.518, 9.909, 10.036], [5.41, 7.457, 14.603], [8.996, 0.065, 7.395], [1.312, 5.282, 13.637], [6.42, 5.643, 10.872], [0.916, 9.347, 7.996], [8.973, 2.627, 14.975], [5.755, 2.58, 9.913], [6.194, 4.871, 14.65], [6.688, 1.162, 6.508], [1.953, 5.737, 11.098], [2.917, 7.122, 7.604], [3.376, 9.706, 14.988], [3.382, 1.737, 16.282], [1.352, 0.22, 16.519], [9.408, 5.643, 13.49], [6.886, 0.291, 23.654], [7.927, 3.483, 18.234], [8.036, 10.008, 11.744], [8.815, 6.067, 22.014], [5.652, 2.436, 15.379], [4.594, 8.48, 12.398], [10.08, 4.027, 21.272], [2.879, 9.063, 17.524], [10.333, 7.161, 14.497], [0.582, 4.784, 17.451], [4.17, 0.002, 19.688], [3.16, 0.696, 18.149], [6.148, 6.185, 18.849], [0.34, 2.434, 20.269], [5.413, 5.867, 22.523], [9.249, 7.56, 19.86], [5.787, 2.468, 20.558], [6.662, 1.854, 18.77], [3.726, 9.458, 22.482], [6.334, 10.19, 18.907], [10.484, 5.914, 20.568], [7.752, 7.645, 21.307], [2.464, 5.41, 16.959], [10.094, 6.244, 16.274], [7.67, 7.092, 17.53], [6.798, 4.868, 23.497], [5.15, 0.006, 17.23], [0.518, 7.568, 21.777], [5.646, 9.91, 22.463], [3.057, 7.031, 18.166], [6.632, 4.205, 19.56], [7.559, 2.734, 21.564], [6.351, 6.203, 20.844], [9.56, 2.055, 18.65], [5.374, 3.017, 12.855], [2.137, 2.53, 21.398], [3.316, 7.771, 19.967], [2.89, 0.602, 21.226], [6.211, 7.938, 22.634], [3.967, 2.611, 19.091], [9.582, 7.651, 17.784], [9.518, 9.091, 16.238], [6.531, 0.323, 20.846], [4.771, 4.154, 21.5], [10.482, 9.422, 18.704], [3.659, 6.599, 23.025], [3.061, 4.138, 20.422], [0.952, 3.054, 16.494], [6.642, 6.486, 15.802], [8.694, 9.324, 21.925], [10.038, 0.859, 21.369], [4.989, 6.919, 17.238], [9.05, 2.454, 23.603], [6.549, 4.825, 17.22], [1.986, 5.693, 20.991], [4.606, 1.345, 22.05], [9.817, 0.37, 17.484], [9.368, 4.928, 18.726], [8.328, 0.983, 22.484], [3.836, 5.998, 12.987], [10.349, 9.301, 20.771], [8.452, 4.11, 22.698], [1.353, 3.885, 19.153], [1.65, 0.952, 19.389], [6.566, 8.311, 19.618], [2.609, 7.726, 21.781], [1.604, 9.657, 21.53], [8.392, 9.591, 14.604], [4.996, 0.52, 15.382], [6.559, 10.317, 14.411], [8.722, 3.456, 16.31], [8.049, 10.203, 17.966], [2.782, 2.952, 13.71], [1.681, 1.955, 15.101], [6.01, 0.39, 11.424], [4.144, 5.393, 19.046], [9.991, 9.079, 13.43], [4.303, 3.945, 17.042], [1.374, 8.047, 15.61], [2.954, 9.486, 12.836]]}, "structure_after_r2SCAN": {"cell_angstrom": [10.5, 10.5, 29.0], "elements": "Si O O Si Si Si Si O O Si Si O Si O O O O O O Si O O Si O O O O Si O Si O Si O O O O O O Si O O O Si O Si O Si Si O Si O Si Si O O Si O O O O O O O Si O Si O O O O O O O O O O Hf O O O O O O Hf Hf O Hf Hf Hf Hf O Hf O O Hf Hf Hf O O O O O O Hf Hf O O O O O O O Hf O O Hf O O O O O Hf O Hf O O O O O O O Hf O Hf O Hf Hf O O O Hf O Hf Hf O O O O Zr La O O La O Zr", "tags": "11100111110010101000110110011010100010101011100001110010100110110111010111121121121111111211121121112122112111212211122121112212122112112111221111111111111", "positions_angstrom": [[2.413, 9.378, 15.946], [5.027, 5.067, 10.437], [6.484, 6.434, 12.252], [3.596, 3.694, 6.737], [5.059, 10.08, 8.557], [0.639, 10.421, 12.536], [10.618, 4.638, 13.104], [1.207, 6.77, 18.463], [10.274, 1.197, 12.094], [2.464, 6.248, 12.506], [6.963, 6.134, 8.324], [6.933, 4.547, 8.615], [9.074, 0.75, 11.102], [4.485, 0.013, 5.346], [7.556, 4.366, 10.934], [4.47, 0.942, 7.86], [1.674, 9.922, 11.409], [0.477, 1.61, 8.004], [4.698, 9.013, 7.409], [1.615, 8.083, 7.196], [7.952, 2.872, 13.682], [10.35, 5.859, 9.455], [4.222, 6.594, 6.69], [10.487, 3.261, 14.019], [7.949, 1.894, 10.97], [10.227, 4.294, 7.346], [6.672, 10.283, 8.723], [5.248, 7.124, 13.022], [1.669, 0.434, 13.668], [5.058, 1.201, 6.343], [9.475, 1.039, 15.044], [3.952, 9.093, 5.945], [9.791, 0.088, 9.802], [4.401, 7.62, 5.409], [2.312, 8.982, 5.986], [0.42, 6.954, 7.123], [0.136, 4.201, 11.55], [8.428, 6.353, 7.622], [4.532, 3.642, 9.829], [5.656, 6.439, 7.432], [2.066, 7.768, 12.886], [4.059, 3.789, 8.284], [4.005, 2.608, 12.517], [3.541, 2.99, 11.0], [7.314, 3.212, 9.729], [4.502, 2.638, 5.893], [7.608, 0.792, 7.824], [0.862, 3.185, 7.821], [8.03, 2.126, 8.696], [6.473, 3.452, 14.025], [4.248, 0.967, 12.761], [0.876, 4.918, 10.292], [9.959, 5.845, 7.862], [2.048, 3.235, 6.721], [8.284, 7.773, 14.548], [10.395, 0.1, 8.258], [6.903, 6.825, 9.785], [1.39, 3.783, 9.248], [3.802, 5.15, 6.088], [4.528, 9.907, 10.041], [5.539, 7.494, 14.542], [8.996, 0.065, 7.395], [1.555, 5.342, 13.527], [6.518, 5.635, 10.858], [0.916, 9.347, 7.996], [9.132, 2.633, 14.76], [5.78, 2.578, 9.909], [6.408, 4.944, 14.572], [6.688, 1.162, 6.508], [2.068, 5.806, 10.98], [2.917, 7.122, 7.604], [3.587, 9.777, 14.835], [3.589, 1.819, 16.161], [1.54, 0.254, 16.32], [9.635, 5.826, 13.492], [7.237, 0.348, 23.502], [8.254, 3.521, 18.109], [8.291, 10.116, 12.03], [9.167, 6.125, 21.862], [5.868, 2.495, 15.201], [4.855, 8.551, 12.309], [10.431, 4.084, 21.12], [3.136, 9.155, 17.394], [10.516, 7.395, 14.503], [0.944, 4.872, 17.322], [4.541, 0.079, 19.53], [3.486, 0.79, 18.019], [6.471, 6.253, 18.71], [0.68, 2.48, 20.101], [5.765, 5.925, 22.371], [9.603, 7.596, 19.722], [6.128, 2.522, 20.437], [7.006, 1.886, 18.66], [4.078, 9.516, 22.33], [6.63, 10.278, 18.719], [10.833, 5.975, 20.446], [8.104, 7.703, 21.156], [2.81, 5.461, 16.804], [10.368, 6.279, 16.175], [7.977, 7.162, 17.382], [7.15, 4.926, 23.345], [5.392, 0.105, 17.063], [0.87, 7.626, 21.626], [5.997, 9.967, 22.311], [3.372, 7.113, 18.017], [6.938, 4.254, 19.402], [7.911, 2.791, 21.412], [6.709, 6.268, 20.688], [9.859, 2.03, 18.514], [5.52, 3.19, 12.725], [2.489, 2.588, 21.246], [3.691, 7.833, 19.816], [3.242, 0.66, 21.074], [6.563, 7.995, 22.482], [4.29, 2.669, 18.929], [9.87, 7.705, 17.642], [9.856, 9.006, 15.962], [6.883, 0.38, 20.694], [5.123, 4.212, 21.348], [10.59, 9.561, 18.536], [4.011, 6.656, 22.874], [3.409, 4.196, 20.274], [1.075, 3.104, 16.389], [6.89, 6.598, 15.675], [9.046, 9.382, 21.773], [10.39, 0.916, 21.217], [5.306, 7.042, 17.128], [9.402, 2.512, 23.451], [6.875, 4.924, 17.096], [2.338, 5.751, 20.839], [4.958, 1.402, 21.898], [9.974, 0.425, 17.209], [9.71, 4.944, 18.565], [8.68, 1.04, 22.332], [4.015, 6.061, 12.856], [10.692, 9.375, 20.622], [8.804, 4.167, 22.547], [1.702, 3.934, 19.001], [1.996, 0.982, 19.281], [6.973, 8.424, 19.464], [2.961, 7.784, 21.629], [1.956, 9.715, 21.378], [8.526, 9.713, 14.241], [5.179, 0.593, 15.211], [6.667, 10.396, 14.148], [8.791, 3.283, 16.163], [8.159, 10.32, 17.433], [2.993, 3.041, 13.68], [1.871, 2.027, 15.011], [6.14, 0.268, 11.422], [4.467, 5.462, 18.89], [10.302, 9.212, 13.283], [4.654, 4.023, 16.874], [1.721, 8.034, 15.501], [3.156, 9.544, 12.66]]}, "run_times": ["melt and quench of 2 cells with the learned potential PET-MAD, 64 runs (155 atoms): 3,767 to 5,596 s each on 4 vCPUs (AMD EPYC, Intel Xeon).", "r²SCAN relaxation, 128 runs (155 atoms): 109 to 782 s each on 16 vCPUs (AMD EPYC, Intel Xeon).", "HSE06 single point, 3 runs (155 atoms): 532 to 714 s each on 16 vCPUs (AMD EPYC, Intel Xeon)."]}